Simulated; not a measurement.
{"formula": "RbNaHgF6", "space_group": "P312", "property": "effective masses", "method": {"name": "r²SCAN without spin–orbit coupling or phonons, as the bare bands' conductivity masses, averaged over each edge's carriers at 300 K", "program": "The DFT code and BoltzTraP2 26.3.1"}, "notes": ["A carrier's mass is the harmonic mean over directions.", "The distance to the next band is the least at one k-point, among the states within 0.1 eV of the edge.", "A density-of-states mass is that of one band with both spins which would hold as many carriers.", "Spin–orbit coupling on its heavy atoms can change the masses markedly.", "The moments are held in their order, which a real crystal may have lost at 300 K. Another order, even of nearly the same energy, can halve or double a heavy mass.", "Coordinates of k are in the reciprocal axes of the conventional cell.", "The remaining notes are on the crystal's structure and ground state.", "The gap of a halide in r²SCAN is typically 25 to 35% too narrow, by our tests.", "r²SCAN can choose the wrong magnetic order, or give one to a crystal that really has none."], "caution": "Some of these results are doubtful; see the notes after them.", "structure": {"cell": {"a": 5.834, "c": 5.926}, "sites": [["Rb", "1a", 0, 0, 0], ["Na", "1d", "1/3", "2/3", 0.5], ["Hg", "1f", "2/3", "1/3", 0.5], ["F", "6l", 0.3816, 0.0279, 0.6955]], "relaxed_in": "r²SCAN", "starting_structure": "a calculated one from the Alexandria database"}, "values": {"electron_mass_mₑ": 18, "electron_masses_by_direction_mₑ": {"in the ab plane": 17, "along c": 22}, "electron_density_of_states_mass_mₑ": 12, "effective_density_of_conduction_states_at_300_K_per_cm3": 9.9e+20, "conduction_bottom_at": "near k = (0.66, −0.33, 0.1)", "distance_to_the_next_conduction_band_of_its_spin_eV": 0.0, "distance_to_the_conduction_bottom_of_the_other_spin_eV": 4.3, "hole_mass_mₑ": 33, "hole_masses_by_direction_mₑ": {"in the ab plane": 37, "along c": 28}, "hole_density_of_states_mass_mₑ": 18, "effective_density_of_valence_states_at_300_K_per_cm3": 1.9e+21, "valence_top_at": "near k = (0.34, 0.32, 0.15)", "distance_to_the_next_valence_band_of_its_spin_eV": 0.0, "distance_to_the_valence_top_of_the_other_spin_eV": 0.82}, "ground_state": {"method": "r²SCAN", "program": "dft", "energy_above_hull_meV_per_atom": 25, "magnetic_order": "ferromagnetic", "kind_of_order_is_decided_in_this_method": false}, "notes_on_the_results": {"notes": ["The gap of these bands, 1.25 eV, is well under HSE06's, 2.58, so their edges may be other states than the real ones, or have other shapes.", "The remaining notes are on the crystal's structure and ground state.", "The magnetic order is undecided, since the lowest states are too close to rank with confidence.", "The gap depends on the order: in r²SCAN and on the same k-points, another state, with opposed spins and no net moment, has a gap that is 0.06 eV wider."], "on_the_method": {"known_error": "We have no test on magnets or on bands as narrow as its electrons' and holes', whose masses depend strongly on the functional, and whose real carriers often hop as small polarons."}}, "run_times": {"this_property": ["r²SCAN single point with band energies, 4 runs (9 atoms, 392 k-points, spin-polarised): from 15 s (bands at 44 k-points) to 75 s (bands at 320 k-points) on 16 vCPUs (Intel Xeon), summing to 2.4 min.", "r²SCAN single point with band energies (9 atoms, 392 k-points, bands at 2 k-points, spin-polarised): 37 s on 4 vCPUs (Intel Xeon).", "BoltzTraP2, band interpolation and Boltzmann transport (9 atoms, 4 bands, 69 irreducible k-points): 4 s on 4 vCPUs (AMD EPYC).", "Together these used 42 vCPU-minutes."]}}